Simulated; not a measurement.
{"formula": "SrCaCuSe3", "space_group": "Cmcm", "property": "Bader charges", "method": {"name": "r²SCAN+rVV10, with Bader's analysis of the density", "program": "our DFT code", "known_error": "In our tests on over 100 crystals, our DFT code's and VASP's mean charges of an element differed by 0.01 e in the median, and by about 0.3 e at most, in perchlorates, where our DFT code's match a calculation with all the electrons."}, "notes": ["A Bader charge is not an oxidation state: in a salt it's usually smaller, and in an alloy it also counts how the atoms share the space.", "Our own script averages the atoms' charges, and gives any maximum of the density on a bond between two like atoms of a non-metal or metalloid to those atoms.", "Electrons between the atoms, as in an electride, count as an atom's unless the density has a maximum there."], "structure": {"cell": {"a": 4.094, "b": 13.177, "c": 10.886}, "sites": [["Sr", "4c", 0, 0.2512, 0.25], ["Ca", "4a", 0, 0, 0], ["Cu", "4c", 0, 0.5321, 0.25], ["Se", "4c", 0, 0.9314, 0.25], ["Se", "8f", 0, 0.3541, 0.5744]], "relaxed_in": "r²SCAN+rVV10", "starting_structure": "a calculated one from the Alexandria database"}, "values": {"mean_charges_e": {"Sr": 1.52, "Ca": 1.47, "Cu": 0.37, "Se": -1.12}, "mean_basin_volumes_Å3": {"Sr": 19.2, "Ca": 13.2, "Cu": 14.4, "Se": 33.3}}, "ground_state": {"method": "r²SCAN+rVV10", "program": "our DFT code", "energy_above_hull_meV_per_atom": 94, "magnetic_order": "none"}, "run_times": {"this_property": ["Our DFT code, r²SCAN+rVV10 single point with Bader charges (12 atoms, 288 k-points): 21 s on 16 vCPUs (AMD EPYC)."]}}